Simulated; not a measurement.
{"formula": "TiPO4", "space_group": "Cmcm", "property": "refractive index and optical absorption", "method": {"name": "r²SCAN+U by independent particles, moved to HSE06's gap, without excitons, local fields, phonons or spin–orbit coupling", "program": "dft", "known_error": "We have no test on magnets, and in our tests on 54 other crystals with direct gaps over 1.2 eV, it missed the refractive index measured below the gap by 3% on average."}, "notes": ["In a magnet one shift for all transitions is crude, and those within an ion's own shell, which colour many such crystals, are missing.", "The onsets share the error of HSE06's gap. In our tests on seven magnetic oxides of Ti or V, HSE06's gap was 0.9 to 2.2 eV wider than the measured one.", "The remaining notes are on the crystal's structure and ground state.", "r²SCAN+U can choose the wrong magnetic order, or give one to a crystal that really has none.", "A U can give moments to a compound with one d electron that really has none, as it does the metal SrVO₃, and VO₂, whose ions really pair."], "caution": "Some of these results are doubtful; see the notes after them.", "values": {"refractive_index_at_long_wavelengths": 1.81, "electronic_permittivity": 3.29, "refractive_index_at_589_nm": 1.85, "refractive_index_at_589_nm_by_polarisation": {"along a": 1.78, "along b": 1.91, "along c": 1.85}, "birefringence_at_long_wavelengths": 0.123, "birefringence_at_589_nm": 0.136, "abbe_number": 35, "onset_of_direct_absorption_at_1_per_μm_eV": 3.45, "onset_above_band_gap_eV": 0.21, "onset_of_direct_absorption_at_10_per_μm_eV": 5.12, "direct_absorption_at_589_nm_per_μm": 0, "efficiency_of_an_ideal_solar_cell_0.5_μm_thick_by_direct_absorption_percent": 1.0}, "structure": {"cell": {"a": 5.305, "b": 7.934, "c": 6.433}, "sites": [["Ti", "4a", 0, 0, 0], ["P", "4c", 0, 0.3495, 0.25], ["O", "8f", 0, 0.2423, 0.0541], ["O", "8g", 0.2411, 0.4616, 0.25]], "relaxed_in": "r²SCAN+U (U = 1.4 eV on Ti)", "starting_structure": "a measured one from the Crystallography Open Database"}, "ground_state": {"method": "r²SCAN+U", "program": "dft", "energy_above_hull_meV_per_atom": 0, "magnetic_order": "antiferromagnetic"}, "notes_on_the_results": {"notes": ["Every transition is moved up by 1.07 eV, which makes the least direct gap 3.32 eV, as in HSE06. The band gap in HSE06 is 3.24 eV, and without phonons nothing is absorbed between the two.", "The transition across r²SCAN+U's least direct gap is forbidden or nearly so: its Kane energy 2|p|²/m is under 0.01 eV. The first transition at that point whose mean Kane energy is 1 eV or more lies 2.63 eV higher.", "Some polarisation reaches 1 per μm at 3.42 eV, and at 3.52 eV all of them do, a spread of 0.10 eV. By axis, it is first reached at 3.51 eV along a, 3.47 eV along b and 3.42 eV along c.", "Up to 10 eV, the mean ε₂, smoothed, has 6 peaks, of which the lowest in energy and the most prominent are 0.14 at 3.6 eV, 2.8 at 6.2 eV, 2.4 at 7.9 eV and 3.1 at 9.3 eV.", "The order of its spins splits polarisations that the given structure makes alike, so the spread of the onsets is unsure, and the birefringence may owe something to that order."]}, "run_times": {"this_property": ["HSE06 single point with band energies (24 atoms, 30 k-points, bands at 2 k-points, spin-polarised): 3.1 min on 16 vCPUs (AMD EPYC).", "r²SCAN+U single point with independent-particle optics, 2 runs (24 atoms, 144 k-points, spin-polarised): 24 s (1 k-point for the optics, 53 empty bands) and 12 min (83 empty bands) on 16 vCPUs (AMD EPYC).", "Together these used 4.2 vCPU-hours."]}}